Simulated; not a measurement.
{"formula": "W2Mo3", "space_group": "I4/mmm", "property": "Bader charges", "method": {"name": "r²SCAN, with Bader's analysis of the density", "program": "our DFT code", "known_error": "In our tests on over 100 crystals, our DFT code's and VASP's mean charges of an element differed by 0.01 e in the median, and by about 0.3 e at most, in perchlorates, where our DFT code's match a calculation with all the electrons."}, "notes": ["A Bader charge is not an oxidation state: in a salt it's usually smaller, and in an alloy it also counts how the atoms share the space.", "Our own script averages the atoms' charges, and gives any maximum of the density on a bond between two like atoms of a non-metal or metalloid to those atoms.", "Electrons between the atoms, as in an electride, count as an atom's unless the density has a maximum there.", "The values leave out spin–orbit coupling."], "structure": {"cell": {"a": 3.158, "c": 15.782}, "sites": [["W", "4e", 0, 0, 0.3998], ["Mo", "2a", 0, 0, 0], ["Mo", "4e", 0, 0, 0.2]], "relaxed_in": "r²SCAN", "starting_structure": "a calculated one from the Alexandria database"}, "values": {"mean_charges_e": {"W": -0.09, "Mo": 0.06}, "mean_basin_volumes_Å3": {"W": 16.6, "Mo": 15.2}}, "ground_state": {"method": "r²SCAN", "program": "our DFT code", "energy_above_hull_meV_per_atom": 4, "magnetic_order": "none"}, "run_times": {"this_property": ["Our DFT code, r²SCAN single point with Bader charges (5 atoms, 1,152 k-points): 17 s on 4 vCPUs (AMD EPYC)."]}}